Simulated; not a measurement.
{"formula": "PbBiO2Cl", "space_group": "Cmcm", "property": "effective masses", "method": {"name": "r²SCAN without spin–orbit coupling or phonons, as the bare bands' conductivity masses, averaged over each edge's carriers at 300 K", "program": "The DFT code and BoltzTraP2 26.3.1", "known_error": "Without spin–orbit coupling, masses in compounds of Tl, Pb, Bi, Po or At can be far off, and in our tests on two lead chalcogenides were about four times the measured ones or more."}, "notes": ["A carrier's mass is the harmonic mean over directions.", "The distance to the next band is the least at one k-point, among the states within 0.1 eV of the edge.", "Spin–orbit coupling on its heavy atoms can change the masses markedly.", "Coordinates of k are in the reciprocal axes of the conventional cell.", "The remaining notes are on the crystal's structure and ground state.", "With spin–orbit coupling a gap in r²SCAN is usually too narrow, so it needn't be nearer the real one than the gap without."], "caution": "Some of these results are doubtful; see the notes after them.", "structure": {"cell": {"a": 5.649, "b": 12.501, "c": 5.592}, "sites": [["Pb", "4c", 0, 0.1064, 0.25], ["Bi", "4c", 0, 0.4118, 0.25], ["O", "8e", 0.2634, 0, 0], ["Cl", "4c", 0, 0.7549, 0.25]], "relaxed_in": "r²SCAN", "starting_structure": "a measured one from the Crystallography Open Database"}, "values": {"electron_mass_mₑ": 0.35, "electron_masses_by_direction_mₑ": {"along c": 0.28, "along a": 0.29, "along b": 0.64}, "electron_density_of_states_mass_mₑ": 0.37, "effective_density_of_conduction_states_at_300_K_per_cm3": 5.6e+18, "conduction_bottom_at": "Γ", "distance_to_the_next_conduction_band_eV": 0.73, "hole_mass_mₑ": 2.0, "hole_masses_by_direction_mₑ": {"along b": 1.8, "along c": 1.8, "along a": 2.4}, "hole_density_of_states_mass_mₑ": 8.3, "effective_density_of_valence_states_at_300_K_per_cm3": 6e+20, "valence_top_at": "near k = (0.58, 0, 0.42)", "distance_to_the_next_valence_band_eV": 0.0}, "ground_state": {"method": "r²SCAN", "program": "dft", "energy_above_hull_meV_per_atom": 0, "magnetic_order": "none"}, "notes_on_the_results": {"notes": ["HSE06 puts the valence top near k = (0.11, 0, 0.13), so the holes' masses may differ from these.", "The remaining notes are on the crystal's structure and ground state.", "Without spin–orbit coupling, a wide gap in r²SCAN of an oxide of Bi is typically within about 10% of the measured edge of absorption."]}, "run_times": {"this_property": ["r²SCAN single point with band energies, 2 runs (10 atoms, 48 k-points): 6 s (bands at 1 k-point) and 20 s (bands at 58 k-points) on 4 vCPUs (AMD EPYC).", "r²SCAN single point with band energies, 5 runs (10 atoms, 48 k-points): from 9 s (bands at 251 k-points) to 15 s (bands at 252 k-points) on 16 vCPUs (AMD EPYC), summing to 59 s.", "BoltzTraP2, band interpolation and Boltzmann transport (10 atoms, 3 bands, 798 irreducible k-points): 22 s on 4 vCPUs (Intel Xeon).", "Together these used 19 vCPU-minutes."]}}